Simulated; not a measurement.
{"formula": "PbIn2Te2Se2", "space_group": "Cccm", "property": "relaxed structure and formation energy", "method": {"name": "r²SCAN+rVV10", "program": "dft"}, "notes": ["A learned potential took the relaxation's first steps, and DFT finished it. No distortion of lower symmetry was looked for, except any that an order of spins or orbitals brings, so the crystal may be unstable against one.", "The values with spin–orbit coupling rest on a further run, with no atom moved. All the others leave it out. In our tests on four compounds of Pb, formation energies lay 0.12 eV per atom below measured enthalpies on average without the coupling, and 0.03 below with it.", "The hull is built from a list of measured and predicted phases of these elements, in the same method. Most of those were relaxed by a learned potential and then loosely by DFT, which in a few left the potential's cell as it was.", "Without spin–orbit coupling, which lowers free atoms of Tl, Pb, Bi and Po, the cohesive energy is too high.", "The formation energy is relative to fcc Pb, fcc In, trigonal Te and trigonal Se.", "Our list of phases has no other structure of this formula, so none was compared.", "Without spin–orbit coupling, the gap in r²SCAN+rVV10 of a compound of Pb, Bi or Po can be far wider than the real one, as it is in PbTe and Bi₂Te₃.", "With spin–orbit coupling a gap in r²SCAN+rVV10 is usually too narrow, so it needn't be nearer the real one than the gap without."], "structure": {"cell": {"a": 7.011, "b": 10.977, "c": 11.46}, "sites": [["Pb", "4a", 0, 0, 0.25], ["In", "8l", 0.0075, 0.2751, 0], ["Te", "8k", 0.25, 0.25, 0.3136], ["Se", "8l", 0.214, 0.0706, 0]], "relaxed_in": "r²SCAN+rVV10", "before_relaxation": {"source": "a calculated one, made by putting other elements into a structure from the Materials Project or the Crystallography Open Database and relaxing it with the learned potential PET-OMat", "space_group": "Cccm", "cell": {"a": 7.076, "b": 11.262, "c": 11.624}, "sites": [["Pb", "4a", 0, 0, 0.25], ["In", "8l", 0.008, 0.2759, 0], ["Te", "8k", 0.25, 0.25, 0.314], ["Se", "8l", 0.21, 0.0734, 0]]}}, "values": {"formation_energy_eV_per_atom": -0.534, "energy_above_hull_meV_per_atom": 28, "cohesive_energy_eV_per_atom": 3.22, "band_gap_eV": 1.41, "gap_is_direct": false, "least_direct_gap_eV": 1.5, "density_g_per_cm3": 6.4, "volume_Å3_per_atom": 31.5, "magnetic_order": "none", "formation_energy_with_spin_orbit_eV_per_atom": -0.499, "band_gap_with_spin_orbit_eV": 1.26, "least_direct_gap_with_spin_orbit_eV": 1.3, "dimensions_of_bonding": 3, "is_polar": false, "nearest_neighbours_Å": {"In–Se": 2.58, "In–Te": 2.81, "Pb–Se": 3.33}, "neighbours": {"Pb": "4 Se at 3.33 Å and 4 Te at 3.34 Å", "In": "2 Se at 2.58 and 2.67 Å and 2 Te at 2.81 Å [InSe₂Te₂, with angles of 98, 99, 105 and 123°]", "Te": "2 In at 2.81 Å (81° apart) and 2 Pb at 3.34 Å", "Se": "2 In at 2.58 and 2.67 Å (82° apart) and 2 Pb at 3.33 Å"}, "shortest_distances_of_other_pairs_Å": {"In–In": 3.44}, "lowest_mixture_of_other_formulas": [{"formula": "PbIn2Se4", "space_group": "Pnma", "share_of_atoms": 0.5, "formation_energy_eV_per_atom": -0.679, "structure_is_by_analogy": true}, {"formula": "PbIn6Te10", "space_group": "C2", "share_of_atoms": 0.405, "formation_energy_eV_per_atom": -0.433, "structure_is_from": "the Materials Project"}, {"formula": "PbTe", "space_group": "Fm-3m", "share_of_atoms": 0.095, "formation_energy_eV_per_atom": -0.489, "structure_is_from": "the Materials Project"}], "energy_above_that_mixture_meV_per_atom": 28}, "notes_on_the_results": {"notes": ["Through its 4 Te and 4 Se, Pb shares edges with 2 Pb and 4 In, and corners with 4 Pb and 8 In. Through its 2 Te and 2 Se, In shares edges with 2 Pb and 2 In, and corners with 4 Pb.", "No moments survive from a start with parallel spins.", "The band gap is indirect, from a point near k = (0, 0.49, 0) to a point near k = (0.25, 0.32, 0). At their nearest, the two edges' k-points lie 0.24 Å⁻¹ apart. The least direct gap lies at a point near k = (0.23, 0.34, 0). Here k is in the reciprocal axes of the conventional cell."], "on_the_method": {"known_error": "On compounds with a large volume per atom in our tests, it missed measured formation enthalpies by 0.06 eV per atom and volumes by 1.7% on average. Its competing phases and elements may have used any of our builds. Put on one zero, their energies agreed within 0.13 meV per atom in nine of ten, but about one magnetic run in fifty ended in another state."}}, "run_times": {"relaxation_and_ground_state": ["The learned potential PET-MAD, first guess at the structure, which DFT may not use (14 atoms): 11 s on 4 vCPUs (Intel Xeon).", "r²SCAN+rVV10 single point, 2 runs (14 atoms): 7 s (18 k-points) and 41 s (24 k-points, spin-polarised) on 4 vCPUs.", "r²SCAN+rVV10 relaxation (14 atoms, 24 k-points, 7 steps): 19 s on 4 vCPUs (AMD EPYC 9R45).", "r²SCAN+rVV10 relaxation (14 atoms, 108 k-points, 4 steps): 15 s on 16 vCPUs (Intel Xeon).", "r²SCAN+rVV10 single point with band energies, 3 runs (14 atoms, 24 k-points): from 16 s (bands at 32 k-points) to 68 s (bands at 46 k-points) on 4 vCPUs, summing to 2.0 min.", "r²SCAN+rVV10+SOC single point with band energies (14 atoms, 18 k-points, bands at 15 k-points): 3 s on one H100 GPU.", "r²SCAN+rVV10+SOC single point with band energies (14 atoms, 18 k-points, with a search for the band edges over many further k-points): 16 s on 16 vCPUs (Intel Xeon).", "Together these used 22 vCPU-minutes and 3 s of an H100."]}}